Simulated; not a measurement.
{"formula": "Rb2CrCl3F", "space_group": "Immm", "property": "Bader charges", "method": {"name": "r²SCAN+U+rVV10 (U = 1 eV on Cr), with Bader's analysis of the density", "program": "our DFT code", "known_error": "In our tests on over 100 crystals, our DFT code's and VASP's mean charges of an element differed by 0.01 e in the median, and by about 0.3 e at most, in perchlorates, where our DFT code's match a calculation with all the electrons."}, "notes": ["A Bader charge is not an oxidation state: in a salt it's usually smaller, and in an alloy it also counts how the atoms share the space.", "Our own script averages the atoms' charges, and gives any maximum of the density on a bond between two like atoms of a non-metal or metalloid to those atoms.", "The remaining notes are on the crystal's structure and ground state.", "In our tests on five chlorides and bromides, the gap in r²SCAN with a U was up to 1.5 eV too narrow. We have tested no fluoride, whose gap may be several eV too narrow.", "r²SCAN+U+rVV10 can choose the wrong magnetic order, or give one to a crystal that really has none."], "caution": "The crystal's structure or ground state is in some doubt; see the notes after the results.", "structure": {"cell": {"a": 4.012, "b": 5.201, "c": 16.649}, "sites": [["Rb", "4i", 0, 0, 0.3509], ["Cr", "2a", 0, 0, 0], ["Cl", "2d", 0.5, 0, 0.5], ["Cl", "4i", 0, 0, 0.155], ["F", "2b", 0, 0.5, 0.5]], "relaxed_in": "r²SCAN+U+rVV10 (U = 1 eV on Cr)", "starting_structure": "a calculated one from the Alexandria database"}, "values": {"mean_charges_e": {"Rb": 0.85, "Cr": 1.51, "Cl": -0.81, "F": -0.81}, "mean_basin_volumes_Å3": {"Rb": 26.4, "Cr": 11.1, "Cl": 31.5, "F": 15.1}}, "ground_state": {"method": "r²SCAN+U+rVV10", "program": "our DFT code", "energy_above_hull_meV_per_atom": 19, "magnetic_order": "antiferromagnetic"}, "notes_on_the_results": {"notes": ["The remaining notes are on the crystal's structure and ground state.", "The lowest calculated mixture of competing phases rests on the fitted energy of Cr, with which that metal's compounds are usually off by 0.1 eV for each of its atoms, and seldom by over 0.3. Alloys and other metal-rich compounds of Cr are left out in r²SCAN+U+rVV10, and one of them might lower the mixture."]}, "run_times": {"this_property": ["Our DFT code, r²SCAN+U+rVV10 single point with Bader charges (14 atoms, 144 k-points, spin-polarised): 56 s on 16 vCPUs (Intel Xeon)."]}}